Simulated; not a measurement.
{"formula": "Cd5Te4Se", "space_group": "P3m1", "property": "spontaneous polarisation and its reversal", "method": {"name": "r²SCAN+rVV10, with a search for a non-polar structure from which the Berry phase could be followed, at 0 K", "program": "The DFT code, with our own scripts for that search", "known_error": "The error of these figures isn't known, since our tests against measurement counted no such run."}, "notes": ["The search went on to far references, which take a large shear, or a shift of over 1.2 Å for some atom or 0.56 Å as a root mean square.", "Of three far references that were found, DFT was given only the two that a learned potential, PET-OMat, chose after relaxing each itself. No value here is the potential's.", "References were sought only in the crystal's primitive cell. An antipolar order that needs a larger cell wasn't tried, and could lie far lower, even below the crystal.", "The values leave out spin–orbit coupling.", "The remaining notes are on the crystal's structure and ground state.", "Without spin–orbit coupling, a narrow gap in r²SCAN+rVV10 of a compound of Sb, Te, Hg or Tl can be too wide as well as too narrow.", "With spin–orbit coupling a gap in r²SCAN+rVV10 is usually too narrow, so it needn't be nearer the real one than the gap without."], "caution": "The crystal's structure or ground state is in some doubt; see the notes after the results.", "structure": {"cell": {"a": 4.546, "c": 37.244}, "sites": [["Cd", "1a", 0, 0, 0], ["Cd", "1a", 0, 0, 0.1928], ["Cd", "1a", 0, 0, 0.3853], ["Cd", "1a", 0, 0, 0.5902], ["Cd", "1a", 0, 0, 0.795], ["Cd", "1b", "1/3", "2/3", 0.0901], ["Cd", "1b", "1/3", "2/3", 0.2829], ["Cd", "1b", "1/3", "2/3", 0.4877], ["Cd", "1b", "1/3", "2/3", 0.6926], ["Cd", "1b", "1/3", "2/3", 0.8973], ["Te", "1a", 0, 0, 0.1167], ["Te", "1a", 0, 0, 0.3096], ["Te", "1a", 0, 0, 0.5144], ["Te", "1a", 0, 0, 0.7192], ["Te", "1a", 0, 0, 0.9239], ["Te", "1b", "1/3", "2/3", 0.412], ["Te", "1b", "1/3", "2/3", 0.6168], ["Te", "1b", "1/3", "2/3", 0.8216], ["Se", "1b", "1/3", "2/3", 0.019], ["Se", "1b", "1/3", "2/3", 0.2118]], "relaxed_in": "r²SCAN+rVV10", "starting_structure": "a calculated one from the Alexandria database"}, "values": {"spontaneous_polarisation_μC_per_cm2": null, "switching_barrier_upper_bound_meV_per_atom": null, "polar_well_depth_upper_bound_meV_per_atom": null, "ideal_switching_field_upper_bound_MV_per_cm": null}, "ground_state": {"method": "r²SCAN+rVV10", "program": "dft", "energy_above_hull_meV_per_atom": 14, "magnetic_order": "none"}, "notes_on_the_results": {"notes": ["No polarisation or barrier is given. The reference is a non-polar structure halfway to the reversed crystal, but a point on the way to it couldn't be calculated. Each atom is taken straight to a nearby place of its kind in the reversed copy, so routes on which a group turns far, and most on which layers slide, aren't tried.", "Relaxed with its symmetry held, the reference has space group P-6m2, and came out 109 meV per atom above the crystal.", "With its own axes and origin, it has a = 4.694 Å and c = 34.402 Å, with Cd at 1a (0, 0, 0), Cd at 1d (1/3, 2/3, 0.5), Cd at 2g (0, 0, 0.1886), Cd at 2g (0, 0, 0.4015), Cd at 2h (1/3, 2/3, 0.125), Cd at 2h (1/3, 2/3, 0.3294), Te at 1b (0, 0, 0.5), Te at 1c (1/3, 2/3, 0), Te at 2g (0, 0, 0.1008), Te at 2g (0, 0, 0.3102), Te at 2h (1/3, 2/3, 0.2131) and Se at 2h (1/3, 2/3, 0.4103).", "This reference did relax, but we give no depth for the polar well where a calculation on its route failed or is in doubt.", "A far one, in space group P4/mmm, lies 111 meV per atom above the crystal. It gives no polarisation, since it has no gap, or one under 0.15 eV, in r²SCAN+rVV10 (whose gaps are usually too narrow).", "The remaining notes are on the crystal's structure and ground state.", "The ground state's band edges weren't searched for again with spin–orbit coupling, so its gap with that may be too wide."]}, "run_times": {"this_property": ["r²SCAN+rVV10 relaxation, 8 runs (20 atoms): from 19 s (36 k-points, 3 steps) to 3.0 min (176 k-points, 9 steps) on 16 vCPUs (AMD EPYC), summing to 8.1 min.", "r²SCAN+rVV10 single point with band energies, 2 runs (20 atoms, 49 k-points): 23 s (bands at 13 k-points) and 36 s (bands at 38 k-points) on 16 vCPUs (AMD EPYC).", "r²SCAN+rVV10 single point with Berry-phase polarisation, 3 runs (20 atoms, 72 k-points): 2.1 to 3.0 min each on 16 vCPUs (AMD EPYC), summing to 7.2 min.", "r²SCAN+rVV10 single point with Berry-phase polarisation, with its SCF unconverged, 2 runs (20 atoms, 72 k-points): 3.2 to 6.8 min each on 16 vCPUs (AMD EPYC).", "The learned potential PET-OMat, screening of polarisation-switching paths (20 atoms, 3 paths): 34 s on 4 vCPUs (AMD EPYC).", "r²SCAN+rVV10 single point (20 atoms, 162 k-points): 22 s on 16 vCPUs (Intel Xeon).", "r²SCAN+rVV10 relaxation, unconverged (20 atoms, 49 k-points, 30 steps): 4.4 min on 16 vCPUs (AMD EPYC).", "Together these used 8.3 vCPU-hours."]}}